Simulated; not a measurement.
{"formula": "MgV2O6", "space_group": "Amm2", "property": "Pockels effect", "method": {"name": "r²SCAN perturbation theory for χ⁽²⁾, the Raman tensors, the Born charges and the vibrations at Γ, in a clamped cell at 0 K and at low optical frequency", "program": "The DFT code, with our own scripts for combining those by Veithen, Gonze and Ghosez's formula", "known_error": "In our tests on ten bulk crystals with gaps over 1.5 eV in r²SCAN, a main entry was typically 16% from the measured one and 0.6 to 1.3 times it, but three or four times off against films of AlN and GaN, and other entries were rougher."}, "notes": ["r is in Voigt's notation, with x, y and z along a, b and c. Symmetry gives the entries that aren't listed, and all change sign in the inverted crystal.", "Each largest value is over all polarisations of the light and directions of the field. The field's sense, which isn't given, is the one that makes r positive, and its parts' signs follow that.", "A field E changes the refractive index n by −n³rE/2.", "The remaining notes are on the crystal's structure and ground state.", "In our tests on thirteen oxides of pentavalent V, the gap in r²SCAN was from 13% narrower than the measured one to 30% wider, and more often wider."], "caution": "The crystal's structure or ground state is in some doubt; see the notes after the results.", "values": {"largest_r_pm_per_V": 3.07, "largest_n3r_pm_per_V": 21.6, "largest_n3r_over_the_permittivity_along_the_field_pm_per_V": 1.22, "of_the_largest_r": {"light_polarised": "at θ = 45° from z and φ = 0° from x", "field": "at θ = 86° from z and φ = 0° from x", "electrons_part_pm_per_V": 0.5, "ions_part_pm_per_V": 2.57, "clamped_permittivity_along_the_field": 26.7, "vibrations_that_give_most": [{"frequency_cm-1": 318, "part_pm_per_V": 1.85, "kinetic_energy": "80% on O and 11% on V"}, {"frequency_cm-1": 236, "part_pm_per_V": -1.6, "kinetic_energy": "38% on Mg, 32% on O and 30% on V"}, {"frequency_cm-1": 354, "part_pm_per_V": 0.96, "kinetic_energy": "71% on O and 24% on V"}]}, "of_the_largest_n3r": {"light_polarised": "at θ = 54° from z and φ = 0° from x", "field": "at θ = 87° from z and φ = 0° from x", "refractive_index": 1.947, "r_pm_per_V": 2.93, "electrons_part_pm_per_V": 0.47, "ions_part_pm_per_V": 2.45, "vibrations_that_give_most": [{"frequency_cm-1": 318, "part_pm_per_V": 1.77, "kinetic_energy": "80% on O and 11% on V"}, {"frequency_cm-1": 236, "part_pm_per_V": -1.53, "kinetic_energy": "38% on Mg, 32% on O and 30% on V"}]}, "of_the_largest_n3r_over_the_permittivity": {"light_polarised": "at θ = 49° from z and φ = 0° from x", "field": "at θ = 22° from z and φ = −1° from x", "refractive_index": 1.914, "r_pm_per_V": 1.31, "electrons_part_pm_per_V": 0.52, "ions_part_pm_per_V": 0.79, "clamped_permittivity_along_the_field": 7.55, "vibrations_that_give_most": [{"frequency_cm-1": 318, "part_pm_per_V": 0.69, "kinetic_energy": "80% on O and 11% on V"}, {"frequency_cm-1": 236, "part_pm_per_V": -0.6, "kinetic_energy": "38% on Mg, 32% on O and 30% on V"}]}, "r_pm_per_V": {"r51": 3.06, "r33": 0.51, "r42": -0.36, "r13": -0.06, "r23": 0.06}, "electrons_parts_pm_per_V": {"r51": 0.48, "r33": 0.44, "r42": 0.12, "r13": 0.31, "r23": 0.13}, "ions_parts_pm_per_V": {"r51": 2.58, "r33": 0.07, "r42": -0.49, "r13": -0.38, "r23": -0.07}, "refractive_indices_for_light_polarised": {"along a": 2.118, "along b": 1.646, "along c": 1.717}}, "structure": {"cell": {"a": 5.134, "b": 5.42, "c": 9.587}, "sites": [["Mg", "2a", 0, 0, 0], ["V", "2a", 0, 0, 0.3756], ["V", "2b", 0.5, 0, 0.4986], ["O", "2a", 0, 0, 0.205], ["O", "2b", 0.5, 0, 0.6624], ["O", "8f", 0.2426, 0.2228, 0.44]], "relaxed_in": "r²SCAN", "starting_structure": "a calculated one from the Materials Project"}, "ground_state": {"method": "r²SCAN", "program": "dft", "energy_above_hull_meV_per_atom": 81, "magnetic_order": "none"}, "notes_on_the_results": {"notes": ["The electrons' response keeps r²SCAN's own gap, which is about 2.4 eV on its k-mesh, though a mesh can miss the band edges. The cell is clamped, as above its acoustic resonances, so the part that a piezoelectric strain adds is left out.", "The remaining notes are on the crystal's structure and ground state.", "The crystal lies 81 meV per atom above another structure of this formula, one built by analogy with a form of NiV₂O₆, in space group C2/c.", "Another structure of this formula, a measured one (COD 1522587) in space group C2/m, lies 68 meV per atom below the crystal."]}, "run_times": {"this_property": ["r²SCAN DFPT Raman tensors and χ⁽²⁾ with their ground state (9 atoms, 5×5×5 k-mesh, further k-points of its own for the field's response): 26 s on 16 vCPUs (AMD EPYC).", "r²SCAN DFPT Γ-point phonons, permittivity and Born charges with their ground state (9 atoms, 120 k-points, further k-points of its own for the field's response): 16 s on 16 vCPUs (AMD EPYC).", "Together these used 11 vCPU-minutes."]}}